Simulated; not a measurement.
{"formula": "Tl3Bi2ScS6", "space_group": "C2/m", "property": "electric field gradients and quadrupole couplings", "method": {"name": "r²SCAN+rVV10", "program": "dft", "known_error": "In our tests on 74 crystals, 83 quadrupole couplings of various elements lay typically 10% from the measured ones, and within 25% four times in five, though small ones can be far off."}, "notes": ["The gradients are for atoms at rest. Vzz is the tensor's principal value of largest size. A coupling is the size of eQVzz/h, for the isotope's tabulated quadrupole moment Q (Stone, IAEA, INDC(NDS)-0833, 2021, and for Bi arXiv:2503.19488). A site's number counts its element's sites in the structure's order. The gradients are calculated with harder PAW data than usual, which can change the gradients at elements other than Bi by about a tenth.", "Spin–orbit coupling is left out, which can move the gradients at and beside Tl and Bi. In our tests it moved some heavy elements' by next to nothing, and Bi's in Bi₂Se₃ by over half.", "The remaining notes are on the crystal's structure and ground state.", "Without spin–orbit coupling, the gap in r²SCAN+rVV10 of a compound of Pb, Bi or Po can be far wider than the real one, as it is in PbTe and Bi₂Te₃.", "With spin–orbit coupling a gap in r²SCAN+rVV10 is usually too narrow, so it needn't be nearer the real one than the gap without."], "values": {"sites": {"Tl1": {"Vzz_1e21_V_per_m2": -9.16, "asymmetry": 0.62}, "Tl2": {"Vzz_1e21_V_per_m2": -7.94, "asymmetry": 0.13}, "Bi": {"Vzz_1e21_V_per_m2": -0.82, "asymmetry": 0.6, "Vzz_axis": "at 15° to its shortest bond (to S)", "isotope": "209Bi", "quadrupole_coupling_size_MHz": 8.38, "highest_NQR_line_MHz": 1.36}, "Sc": {"Vzz_1e21_V_per_m2": 0.57, "asymmetry": 0.7, "isotope": "45Sc", "quadrupole_coupling_size_MHz": 3.02, "highest_NQR_line_MHz": 0.614}, "S1": {"Vzz_1e21_V_per_m2": -4.94, "asymmetry": 0.13, "isotope": "33S", "quadrupole_coupling_size_MHz": 8.29, "highest_NQR_line_MHz": 4.16}, "S2": {"Vzz_1e21_V_per_m2": -5.28, "asymmetry": 0.03, "isotope": "33S", "quadrupole_coupling_size_MHz": 8.86, "highest_NQR_line_MHz": 4.43}}}, "structure": {"cell": {"a": 6.933, "b": 11.977, "c": 7.717, "beta": 107.32}, "sites": [["Tl", "2a", 0, 0, 0], ["Tl", "4g", 0, 0.3299, 0], ["Bi", "4h", 0, 0.1666, 0.5], ["Sc", "2d", 0, 0.5, 0.5], ["S", "4i", 0.2568, 0, 0.7062], ["S", "8j", 0.2227, 0.3439, 0.7012]], "relaxed_in": "r²SCAN+rVV10", "starting_structure": "a calculated one from the Alexandria database"}, "ground_state": {"method": "r²SCAN+rVV10", "program": "dft", "energy_above_hull_meV_per_atom": 4, "magnetic_order": "none"}, "notes_on_the_results": {"notes": ["By Löwdin's projections, Bi's p orbital along the axis of Vzz holds 0.71 electrons, and the two across it 0.71 each on average. These counts move charge from anions to cations, so they compare only between sites with like neighbours, and to about 0.03 electron. In our tests an imbalance of under 0.2 electron followed the gradient poorly."]}, "run_times": {"this_property": ["r²SCAN+rVV10 single point with electric field gradients (12 atoms, 160 k-points, 800 eV cutoff): 16 s on 16 vCPUs (AMD EPYC).", "r²SCAN+rVV10 single point (12 atoms, 160 k-points): 10 s on 16 vCPUs (AMD EPYC).", "Together these used 6.9 vCPU-minutes."]}}